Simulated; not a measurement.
{"formula": "Rb2LiMoF6", "space_group": "Fm-3m", "property": "effective masses", "method": {"name": "r²SCAN+U without spin–orbit coupling or phonons, as the bare bands' conductivity masses, averaged over each edge's carriers at 300 K", "program": "The DFT code and BoltzTraP2 26.3.1"}, "notes": ["The distance to the next band is the least at one k-point, among the states within 0.1 eV of the edge.", "The masses are averaged over magnetic domains.", "The moments are held in their order, which a real crystal may have lost at 300 K. Another order, even of nearly the same energy, can halve or double a heavy mass.", "These masses can depend strongly on the U, and with the same U two codes differed by a quarter in one of our tests. Real carriers in such a crystal may hop as small polarons, which are left out.", "The remaining notes are on the crystal's structure and ground state.", "The gap in r²SCAN+U may be too narrow, but a U on Mo or W can also open a gap in a crystal that is really a metal.", "r²SCAN+U can choose the wrong magnetic order, or give one to a crystal that really has none."], "caution": "Some of these results are doubtful; see the notes after them.", "structure": {"cell": {"a": 8.342}, "sites": [["Rb", "8c", 0.25, 0.25, 0.25], ["Li", "4a", 0, 0, 0], ["Mo", "4b", 0.5, 0.5, 0.5], ["F", "24e", 0.2518, 0, 0]], "relaxed_in": "r²SCAN+U (U = 2.7 eV on Mo)", "starting_structure": "a calculated one from the Materials Project"}, "values": {"electron_mass_mₑ": 26, "electron_density_of_states_mass_mₑ": 18, "effective_density_of_conduction_states_at_300_K_per_cm3": 1.9e+21, "distance_to_the_next_conduction_band_of_its_spin_eV": 0.0, "hole_mass_mₑ": 8.6, "hole_density_of_states_mass_mₑ": 8.7, "effective_density_of_valence_states_at_300_K_per_cm3": 6.4e+20, "distance_to_the_next_valence_band_of_its_spin_eV": 0.01}, "ground_state": {"method": "r²SCAN+U", "program": "dft", "energy_above_hull_meV_per_atom": 0, "magnetic_order": "antiferromagnetic", "kind_of_order_is_decided_in_this_method": false}, "notes_on_the_results": {"notes": ["The magnetic cell is twice as large as the crystal's primitive cell. That folds the bands, so the next band can be the same one, brought from another wavevector.", "A check of the slopes at some points suggests that the interpolation makes the electrons about 8% too heavy.", "The remaining notes are on the crystal's structure and ground state.", "The magnetic order is undecided, since the lowest states are too close to rank with confidence."], "on_the_method": {"known_error": "We have no test on magnets or on bands as narrow as its electrons' and holes', whose masses depend strongly on the functional and the U, and whose real carriers often hop as small polarons."}}, "run_times": {"this_property": ["r²SCAN+U single point with band energies, 5 runs (20 atoms, 216 k-points, spin-polarised): from 8 s (bands at 1 k-point) to 45 s (bands at 320 k-points) on 16 vCPUs, summing to 2.5 min.", "BoltzTraP2, band interpolation and Boltzmann transport (20 atoms, 16 bands, 123 irreducible k-points): 5 s on 4 vCPUs (Intel Xeon).", "Together these used 40 vCPU-minutes."]}}